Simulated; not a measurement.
{"formula": "MgMn8Si10O30", "space_group": "P1", "property": "band gap", "method": {"name": "HSE06, without phonons or spin–orbit coupling", "program": "dft", "known_error": "In our tests on 44 magnetic insulators of 3d metals, HSE06 missed the measured gap, mostly an edge of absorption, by 0.7 eV on average, and was usually too wide."}, "notes": ["The least direct gap is taken within one spin.", "HSE06 can hold up moments and open a false gap in a compound that is really a metal, as many with one d electron or a mixed valence are.", "Coordinates of k are in the reciprocal axes of the conventional cell.", "The remaining notes are on the crystal's structure and ground state.", "r²SCAN+U can choose the wrong magnetic order, or give one to a crystal that really has none."], "caution": "The crystal's structure or ground state is in some doubt; see the notes after the results.", "structure": {"cell": {"a": 6.704, "b": 7.435, "c": 11.928, "alpha": 106.17, "beta": 94.16, "gamma": 94.77}, "sites": [["Mg", "1a", -0.0051, 0.0118, 0.0055], ["Mn", "1a", 0.1184, 0.2435, 0.2777], ["Mn", "1a", 0.1393, 0.4562, 0.5699], ["Mn", "1a", 0.1847, 0.6613, 0.854], ["Mn", "1a", 0.3084, 0.8526, 0.1567], ["Mn", "1a", 0.3697, 0.0746, 0.47], ["Mn", "1a", 0.4482, 0.2988, 0.7527], ["Mn", "1a", 0.5158, 0.4838, 0.0359], ["Mn", "1a", 0.5921, 0.7044, 0.336], ["Si", "1a", 0.0376, 0.4154, 0.0369], ["Si", "1a", 0.1159, 0.7011, 0.3843], ["Si", "1a", 0.1623, 0.9056, 0.6498], ["Si", "1a", 0.4743, 0.0521, 0.9582], ["Si", "1a", 0.5825, 0.2372, 0.2189], ["Si", "1a", 0.6262, 0.5047, 0.5585], ["Si", "1a", 0.6843, 0.712, 0.8232], ["Si", "1a", 0.8255, 0.1625, 0.4247], ["Si", "1a", 0.8519, 0.7488, 0.1722], ["Si", "1a", 0.9451, 0.2326, 0.7714], ["O", "1a", 0.0641, 0.1478, 0.4338], ["O", "1a", 0.0749, 0.2791, 0.1165], ["O", "1a", 0.0801, 0.8356, 0.5112], ["O", "1a", 0.1407, 0.4991, 0.3993], ["O", "1a", 0.1383, 0.3671, 0.747], ["O", "1a", 0.2035, 0.7247, 0.6931], ["O", "1a", 0.2232, 0.5679, 0.0344], ["O", "1a", 0.278, 0.9329, 0.9841], ["O", "1a", 0.3011, 0.7943, 0.3314], ["O", "1a", 0.3578, 0.0549, 0.6518], ["O", "1a", 0.3933, 0.1321, 0.2601], ["O", "1a", 0.4303, 0.3682, 0.5688], ["O", "1a", 0.4258, 0.2308, 0.9149], ["O", "1a", 0.5143, 0.5612, 0.854], ["O", "1a", 0.548, 0.4505, 0.2197], ["O", "1a", 0.5918, 0.6177, 0.464], ["O", "1a", 0.6237, 0.127, 0.0826], ["O", "1a", 0.6142, 0.7749, 0.183], ["O", "1a", 0.5974, 0.917, 0.8641], ["O", "1a", 0.6642, 0.9932, 0.4298], ["O", "1a", 0.7031, 0.6531, 0.6842], ["O", "1a", 0.7284, 0.2815, 0.7346], ["O", "1a", 0.7826, 0.2168, 0.299], ["O", "1a", 0.8071, 0.3652, 0.5244], ["O", "1a", 0.8471, 0.5433, 0.0714], ["O", "1a", 0.9016, 0.7495, 0.8965], ["O", "1a", 0.9153, 0.706, 0.2969], ["O", "1a", 0.9621, 0.2542, 0.9137], ["O", "1a", 0.9969, 0.9125, 0.1496], ["O", "1a", 0.9878, 0.0156, 0.7179]], "relaxed_in": "r²SCAN+U (U = 1.7 eV on Mn)", "starting_structure": "a calculated one from the Materials Project"}, "values": {"band_gap_eV": 1.73, "gap_type": "indirect", "valence_top_at": "zone-boundary point k = (0.5, 0, −0.5)", "conduction_bottom_at": "zone-boundary point k = (0, 0.5, 0)", "least_direct_gap_eV": 1.81, "least_direct_gap_at": "zone-boundary point k = (0.5, −0.5, 0.5)", "sizes_of_the_largest_moments_within_atomic_spheres_μB": {"Mn": 4.28}}, "ground_state": {"method": "r²SCAN+U", "program": "dft", "energy_above_hull_meV_per_atom": 46, "band_gap_eV": 0.4, "magnetic_order": "ferrimagnetic", "kind_of_order_is_decided_in_this_method": false}, "notes_on_the_results": {"notes": ["Both edges belong to the majority spin.", "The remaining notes are on the crystal's structure and ground state.", "The magnetic order is undecided, since the lowest states are too close to rank with confidence.", "The gap depends on the order: in r²SCAN+U and on the same k-points, another state, with opposed spins and no net moment, has a gap that is 0.08 eV wider."]}, "run_times": {"this_property": ["HSE06 single point with band energies (49 atoms, 18 k-points, bands at 6 k-points, spin-polarised): 2.0 min on 32 vCPUs (AMD EPYC)."]}}